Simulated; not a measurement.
{"formula": "TlPu2Cl7", "space_group": "Cmmm", "property": "a calculation that gave no result", "of": {"calculation": "relaxation and ground state"}, "method": {"name": "r²SCAN+rVV10", "program": "dft"}, "structure": {"left_out_as_possibly_compressed": true, "relaxed_in": null, "starting_structure": "a calculated one from the Alexandria database"}, "notes_on_the_results": {"notes": ["The electrons settled in another state when the bands were calculated."]}, "run_times": {"relaxation_and_ground_state": ["The learned potential PET-OMat, first guess at the structure, which DFT may not use (10 atoms): 10 s on 4 vCPUs (AMD EPYC).", "r²SCAN+rVV10 single point, 6 runs (10 atoms, spin-polarised): from 68 s (80 k-points, light settings) to 2.8 min (72 k-points, light settings) on 4 vCPUs (Intel Xeon), summing to 10 min.", "r²SCAN+rVV10 single point, 13 runs (spin-polarised): from 14 s (20 atoms, 36 k-points, light settings) to 89 s (20 atoms, 60 k-points) on 16 vCPUs, summing to 8.8 min.", "r²SCAN+rVV10 relaxation, 7 runs (spin-polarised): from 36 s (20 atoms, 16 k-points, 4 steps) to 2.3 min (10 atoms, 72 k-points, 8 steps) on 16 vCPUs, summing to 10 min.", "r²SCAN+rVV10 relaxation (20 atoms, 60 k-points, spin-polarised, 2 steps): 2.2 min on 32 vCPUs (Intel Xeon).", "r²SCAN+rVV10 single point with band energies, 4 runs (20 atoms, 60 k-points, bands at 73 k-points, spin-polarised): 84 s to 2.0 min each on 16 vCPUs (Intel Xeon), summing to 7.0 min.", "r²SCAN+rVV10 single point with band energies (20 atoms, 60 k-points, bands at 73 k-points, spin-polarised): 70 s on 32 vCPUs (Intel Xeon).", "Together these used 9.4 vCPU-hours."]}}